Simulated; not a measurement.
{"material": "Sr2Pd", "space_group": "Pnma (62)", "method": "Plane-wave PAW DFT in our DFT code, on a perfect, fully ordered crystal, which may really be disordered, or stable only at another pressure or temperature. The main method, r²SCAN, relaxed it at 0 K within its space group, and searched its primitive cell for a lower electronic or magnetic state. Its Fermi surface is in r²SCAN, PBEsol, LAK (the meta-GGA of Lebeda, Aschebrock and Kümmel), HSE06 and r²SCAN with spin–orbit coupling, all from that structure and any moments, with no further search. Spin–orbit coupling is left out unless it's named. The interpolated bands were cut into sheets at a row of energies, for a thermal mean at 295 K, and Chambers's formula was summed over the electrons' semiclassical orbits on them, without magnetic breakdown. Except in any section on phonons, the scattering isn't calculated. Every state is assumed to have either the same mean free path λ or the same relaxation time, whose size then cancels from the weak-field Hall coefficient. In r²SCAN with spin–orbit coupling the sheets are the program's coarser ones, since the run with the usual ones failed. The Hall tensors for assumed scattering in r²SCAN with spin–orbit coupling, at 295 K, and any bands' parts of them, come instead from further runs, in which our own code summed the weak-field limit of Chambers's formula over the sheets' triangles, with no orbits. Those sheets were cut at the usual accuracy, though in r²SCAN with spin–orbit coupling without the program's optional refinement.", "definitions": "The Hall tensor R is that of E = (R B) × J, and is negative for electrons. Its mean is a third of its trace. The Hall density is 1/|eR|, from that mean, and counts the carriers only for a single round pocket. ρλ is the resistivity times an equal path, and its mean is that of the mean conductivity. The Hall mobility is the size of the mean R over the mean resistivity, so in an anisotropic metal it mixes directions. It's left out where the anisotropy is extreme, or puts it above the mobility for every choice of axes. The ballistic conductance is per area of the named plane. x lies along a, y in the plane of a and b, and z at right angles to both.", "tests": "Our tests, as shares of a Hall tensor's largest component (or of 0.5e-10 m³/C, if that is more), for assumed scattering: in the main method, finer meshes and sheets moved about 4,000 metals' tensors at 0 K by a median 0.3%, about one in 100 by over 10%, and the worst by 56%. Our own sum over the triangles stands in for the orbits where the usual sheets failed, where ρλ differs over tenfold between directions, or where the tensors at 0 and 295 K lie very far apart. In PBEsol, VASP with BoltzTraP2 repeated 131 cells of up to 8 atoms within a median 2.5% for equal paths and 5% for equal times, though a tenth were over about 20% off, and the worst 73%. The finer settings moved the mean transverse magnetoresistance at 100 T nm by a median 0.3% of itself and up to 20%, where it's over 0.001%. HSE06's k-mesh is twice as coarse as the others', and neither it nor the phonons' meshes were tested.", "lab_check": "Our Hall coefficients missed their lab check, which was fixed beforehand for equal paths. In 15 nonmagnetic compounds at room temperature, two of them silicides and none an aluminide, the main method's differed from the measured ones by a median 59%, with one sign wrong, and 5 of 14 elements' signs were wrong too. For equal times the compounds' differed by 57%, with no sign wrong. With the phonons' own scattering they differed by 39%, with no sign wrong, in the 14 that gave a value. Most of the measurements are of films or were read off figures, and three doubtful ones were left out. Other studies of three of our worst misses, which we looked for only afterwards, differ from those used by up to tenfold and lie nearer to ours, so these figures may overstate our errors up to twofold.", "series": ["The Pd–Sr system: Hall coefficients"], "doubts": ["Some of these results are doubtful; see the notes after them."], "with_the_phonons'_scattering": "Its phonons weren't calculated, so its stability is unchecked too.", "Hall_coefficient_at_295_K_for_assumed_scattering_1e-10_m3_C": {"r²SCAN": {"equal_mean_free_paths": {"field along a": -2.91, "field along b": -5.63, "field along c": -22.4, "mean": -10.3}, "equal_relaxation_times": {"field along a": -4.45, "field along b": -5.26, "field along c": -14.8, "mean": -8.17}}, "PBEsol": {"equal_mean_free_paths": {"field along a": -6.62, "field along b": -7.87, "field along c": -23.6, "mean": -12.7}, "equal_relaxation_times": {"field along a": -8.68, "field along b": -7.83, "field along c": -18.2, "mean": -11.6}}, "LAK": {"equal_mean_free_paths": {"field along a": -2.43, "field along b": -4.94, "field along c": -18.1, "mean": -8.49}, "equal_relaxation_times": {"field along a": -1.74, "field along b": -4.59, "field along c": -9.82, "mean": -5.38}}, "HSE06": {"equal_mean_free_paths": {"field along a": -5.24, "field along b": -8.2, "field along c": -21.1, "mean": -11.5}, "equal_relaxation_times": {"field along a": -8.21, "field along b": -7.35, "field along c": -15.7, "mean": -10.4}}, "r²SCAN with spin–orbit coupling": {"equal_mean_free_paths": {"field along a": -3.27, "field along b": -4.77, "field along c": -21.1, "mean": -9.71}, "equal_relaxation_times": {"field along a": -4.54, "field along b": -4.9, "field along c": -14.0, "mean": -7.83}}}, "its_mean_for_equal_paths": {"sign": "All 5 methods with a value have it negative, though they share that assumption.", "range_across_methods_1e-10_m3_C": 4.21, "as_percent_of_their_mean_size": 40.0}, "from_that_mean": {"r²SCAN": {"sign": "as of electrons", "Hall_density_1e22_per_cm3": 0.604, "Hall_density_per_atom": 0.198, "Hall_mobility_for_each_nm_of_path_cm2_V_s": 2.44}, "PBEsol": {"sign": "as of electrons", "Hall_density_1e22_per_cm3": 0.492, "Hall_density_per_atom": 0.161, "Hall_mobility_for_each_nm_of_path_cm2_V_s": 3.04}, "LAK": {"sign": "as of electrons", "Hall_density_1e22_per_cm3": 0.735, "Hall_density_per_atom": 0.241, "Hall_mobility_for_each_nm_of_path_cm2_V_s": 2.04}, "HSE06": {"sign": "as of electrons", "Hall_density_1e22_per_cm3": 0.542, "Hall_density_per_atom": 0.177, "Hall_mobility_for_each_nm_of_path_cm2_V_s": 3.06}, "r²SCAN with spin–orbit coupling": {"sign": "as of electrons", "Hall_density_1e22_per_cm3": 0.643, "Hall_density_per_atom": 0.211, "Hall_mobility_for_each_nm_of_path_cm2_V_s": 2.26}}, "by_band_in_r²SCAN_for_equal_paths": {"about": "The bands near the Fermi level, upwards in energy, but for those with next to no part. Two that a screw axis sticks together on a face of the zone count as one.", "bands": [{"percent_of_the_conductivity": 45.3, "part_of_the_mean_Hall_coefficient_1e-10_m3_C": 17.6}, {"percent_of_the_conductivity": 54.7, "part_of_the_mean_Hall_coefficient_1e-10_m3_C": -27.9}]}, "magnetoresistance": {"about": "The rise of the resistivity in a field, in % and to no finer than 0.001, for equal paths. It depends only on the field times the path. A mean is over fields and currents along x, y and z. These values have no lab check.", "transverse_mean": {"r²SCAN": {"100 T nm": 2.8, "1000 T nm": 110.0}, "PBEsol": {"100 T nm": 2.9, "1000 T nm": 110.0}, "LAK": {"100 T nm": 2.9, "1000 T nm": 110.0}, "HSE06": {"100 T nm": 2.8, "1000 T nm": 100.0}, "r²SCAN with spin–orbit coupling": {"100 T nm": 3.2, "1000 T nm": 110.0}}, "longitudinal_mean": {"r²SCAN": {"100 T nm": 0.64, "1000 T nm": 9.6}, "PBEsol": {"100 T nm": 0.72, "1000 T nm": 10.0}, "LAK": {"100 T nm": 0.72, "1000 T nm": 11.0}, "HSE06": {"100 T nm": 0.81, "1000 T nm": 13.0}, "r²SCAN with spin–orbit coupling": {"100 T nm": 0.6, "1000 T nm": 9.1}}, "in_r²SCAN_at_100_T_nm": {"field along x": {"current along x": 0.63, "current along y": 3.1, "current along z": 2.2}, "field along y": {"current along x": 3.0, "current along y": 0.7, "current along z": 2.5}, "field along z": {"current along x": 2.8, "current along y": 3.0, "current along z": 0.6}}}, "Fermi_surface": {"r²SCAN": {"rho_lambda_1e-16_ohm_m2": {"along a": 42.8, "along b": 49.1, "along c": 36.9, "mean": 42.4}, "mean_speed_1e5_m_s": 4.09, "ballistic_conductance_1e15_S_m2": {"(001)": 0.189, "(100)": 0.172, "(010)": 0.154, "(110)": 0.164, "(101)": 0.181, "(011)": 0.168, "(111)": 0.171}}, "PBEsol": {"rho_lambda_1e-16_ohm_m2": {"along a": 43.5, "along b": 46.6, "along c": 36.6, "mean": 41.8}, "mean_speed_1e5_m_s": 3.95, "ballistic_conductance_1e15_S_m2": {"(001)": 0.19, "(100)": 0.17, "(010)": 0.158, "(110)": 0.169, "(101)": 0.181, "(011)": 0.172, "(111)": 0.176}}, "LAK": {"rho_lambda_1e-16_ohm_m2": {"along a": 42.0, "along b": 50.2, "along c": 35.2, "mean": 41.6}, "mean_speed_1e5_m_s": 3.94, "ballistic_conductance_1e15_S_m2": {"(001)": 0.197, "(100)": 0.175, "(010)": 0.155, "(110)": 0.165, "(101)": 0.187, "(011)": 0.168, "(111)": 0.173}}, "HSE06": {"rho_lambda_1e-16_ohm_m2": {"along a": 39.7, "along b": 40.3, "along c": 33.6, "mean": 37.6}, "mean_speed_1e5_m_s": 4.69, "ballistic_conductance_1e15_S_m2": {"(001)": 0.21, "(100)": 0.188, "(010)": 0.181, "(110)": 0.191, "(101)": 0.199, "(011)": 0.194, "(111)": 0.197}}, "r²SCAN with spin–orbit coupling": {"rho_lambda_1e-16_ohm_m2": {"along a": 43.8, "along b": 49.2, "along c": 37.3, "mean": 42.9}, "mean_speed_1e5_m_s": 4.04, "ballistic_conductance_1e15_S_m2": {"(001)": 0.186, "(100)": 0.169, "(010)": 0.153, "(110)": 0.163, "(101)": 0.179, "(011)": 0.166, "(111)": 0.17}}}, "at_0_K": {"Hall_coefficient_1e-10_m3_C": {"r²SCAN": {"equal_mean_free_paths": {"field along a": -1.34, "field along b": -5.71, "field along c": -25.8, "mean": -11.0}, "equal_relaxation_times": {"field along a": -4.76, "field along b": -5.76, "field along c": -17.3, "mean": -9.28}}, "PBEsol": {"equal_mean_free_paths": {"field along a": -3.0, "field along b": -8.16, "field along c": -29.3, "mean": -13.5}, "equal_relaxation_times": {"field along a": -9.07, "field along b": -8.81, "field along c": -21.6, "mean": -13.2}}, "LAK": {"equal_mean_free_paths": {"field along a": -0.48, "field along b": -4.65, "field along c": -21.8, "mean": -8.97}, "equal_relaxation_times": {"field along a": -2.07, "field along b": -5.05, "field along c": -12.1, "mean": -6.39}}, "r²SCAN with spin–orbit coupling": {"equal_mean_free_paths": {"field along a": -2.01, "field along b": -4.53, "field along c": -22.9, "mean": -9.82}, "equal_relaxation_times": {"field along a": -4.98, "field along b": -5.7, "field along c": -16.9, "mean": -9.2}}}, "largest_change_of_a_component_with_finer_meshes_and_sheets_in_r²SCAN": {"equal_mean_free_paths": {"1e-10_m3_C": 0.023, "percent_of_the_largest_component": 0.1}, "equal_relaxation_times": {"1e-10_m3_C": 0.005, "percent_of_the_largest_component": 0.0}}}, "copper_calculated_likewise": {"Hall_coefficient_at_295_K_1e-10_m3_C": {"with_the_phonons'_scattering": {"r²SCAN": -0.399, "PBEsol": -0.389, "RPBE": -0.477}, "equal_mean_free_paths": {"r²SCAN": -0.357, "PBEsol": -0.358, "LAK": -0.35, "HSE06": -0.375}, "equal_relaxation_times": {"r²SCAN": -0.452, "PBEsol": -0.453, "LAK": -0.444, "HSE06": -0.472}}, "transverse_magnetoresistance_at_100_T_nm_percent": {"r²SCAN": 0.027, "PBEsol": 0.027, "LAK": 0.027, "HSE06": 0.028}}, "structure_in_r²SCAN": {"conventional_cell": {"lengths_A": [8.328, 4.8121, 9.808], "angles_deg": [90.0, 90.0, 90.0]}, "primitive_vectors_A": [[8.328, 0.0, 0.0], [0.0, 4.8121, 0.0], [0.0, 0.0, 9.808]], "fractional_sites": [["Sr", 0.0192, 0.25, 0.1667], ["Sr", 0.4808, 0.75, 0.6667], ["Sr", 0.9808, 0.75, 0.8333], ["Sr", 0.5192, 0.25, 0.3333], ["Sr", 0.1481, 0.25, 0.5698], ["Sr", 0.3519, 0.75, 0.0698], ["Sr", 0.8519, 0.75, 0.4302], ["Sr", 0.6481, 0.25, 0.9302], ["Pd", 0.259, 0.25, 0.8832], ["Pd", 0.241, 0.75, 0.3832], ["Pd", 0.741, 0.75, 0.1168], ["Pd", 0.759, 0.25, 0.6168]]}, "notes_on_the_results": {"doubts": ["In r²SCAN its bands' parts of the mean Hall coefficient for equal paths nearly cancel, so unequal scattering could change even its sign."]}, "run_times": ["r²SCAN relaxation of the crystal, with a search for lower electronic states, in our DFT code (12 atoms): 441 s on 32 vCPUs (AMD EPYC 9755).", "r²SCAN Fermi sheets at 295 K, with their orbits in a magnetic field, in our DFT code (12 atoms): 161 s on 16 vCPUs (AMD EPYC).", "r²SCAN Fermi sheets at 0 K, with their orbits in a magnetic field, in our DFT code, 2 runs (12 atoms): 49 to 58 s each on 16 vCPUs (AMD EPYC, Intel Xeon).", "PBEsol Fermi sheets at 295 K, with their orbits in a magnetic field, in our DFT code (12 atoms): 222 s on 16 vCPUs (Intel Xeon).", "PBEsol Fermi sheets at 0 K, with their orbits in a magnetic field, in our DFT code (12 atoms): 22 s on 16 vCPUs (AMD EPYC).", "LAK Fermi sheets at 295 K, with their orbits in a magnetic field, in our DFT code (12 atoms): 109 s on 16 vCPUs (AMD EPYC).", "LAK Fermi sheets at 0 K, with their orbits in a magnetic field, in our DFT code (12 atoms): 35 s on 16 vCPUs (AMD EPYC).", "HSE06 Fermi sheets at 295 K, with their orbits in a magnetic field, in our DFT code (12 atoms): 182 s on 16 vCPUs (AMD EPYC).", "r²SCAN with spin–orbit coupling Fermi sheets at 295 K, with their orbits in a magnetic field, in our DFT code, in which at least one calculation stopped for want of memory: 486 s on 16 vCPUs (Intel Xeon).", "r²SCAN with spin–orbit coupling Fermi sheets at 295 K, with their orbits in a magnetic field, in our DFT code (12 atoms): 103 s on 16 vCPUs (AMD EPYC).", "r²SCAN with spin–orbit coupling Fermi sheets at 0 K, with their orbits in a magnetic field, in our DFT code (12 atoms): 152 s on 16 vCPUs (Intel Xeon).", "r²SCAN with spin–orbit coupling Fermi sheets at 295 K, for the sum over their triangles, in our DFT code (12 atoms): 1,028 s on 16 vCPUs (Intel Xeon)."]}